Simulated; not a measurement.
{"formula": "TaWSe4", "space_group": "Pm", "property": "electric field gradients and quadrupole couplings", "method": {"name": "r²SCAN+rVV10", "program": "dft", "known_error": "In our tests on 74 crystals, none a known magnet or with a U, 83 quadrupole couplings lay typically 10% from the measured ones, but small ones can be far off, and in four salts with nearly degenerate d orbitals Fe's Mössbauer splittings were mostly 1.6 to 3 times too large."}, "notes": ["The gradients are for atoms at rest. Vzz is the tensor's principal value of largest size. A coupling is the size of eQVzz/h, for the isotope's tabulated quadrupole moment Q (Stone, IAEA, INDC(NDS)-0833, 2021). A site's number counts its element's sites in the structure's order.", "Spin–orbit coupling is left out, which can move the gradients at and beside Ta and W. In our tests it moved some heavy elements' by next to nothing, and Bi's in Bi₂Se₃ by over half.", "We haven't compared a gradient at W with measurement, so the known error doesn't cover it.", "The gradients are those of the magnetic state, whose order, uneven filling of the orbitals or slight distortion can give a site a gradient or an asymmetry that the structure's symmetry forbids. Where it makes a site's atoms differ, the largest is given. An NQR line leaves out the hyperfine field of that order, which would split it.", "The remaining notes are on the crystal's structure and ground state.", "With spin–orbit coupling a gap in r²SCAN+rVV10 is usually too narrow, so it needn't be nearer the real one than the gap without.", "r²SCAN+rVV10 can choose the wrong magnetic order, or give one to a crystal that really has none."], "caution": "The crystal's structure or ground state is in some doubt; see the notes after the results.", "structure": {"cell": {"a": 5.863, "b": 3.383, "c": 6.744, "beta": 106.97}, "sites": [["Ta", "1a", 0, 0, 0], ["W", "1b", 0.4828, 0.5, 0.9997], ["Se", "1a", 0.5702, 0, 0.7479], ["Se", "1a", 0.739, 0, 0.2515], ["Se", "1b", 0.0718, 0.5, 0.7375], ["Se", "1b", 0.2479, 0.5, 0.2614]], "relaxed_in": "r²SCAN+rVV10", "starting_structure": "a calculated one from the Open Quantum Materials Database"}, "values": {"sites": {"Ta": {"Vzz_1e21_V_per_m2": -16.6, "asymmetry": 0.15, "Vzz_axis": "at 49° to its shortest bond (to Se)", "isotope": "181Ta", "quadrupole_coupling_size_MHz": 1274, "highest_NQR_line_MHz": 272}, "W": {"Vzz_1e21_V_per_m2": -15.9, "asymmetry": 0.15}, "Se1": {"Vzz_1e21_V_per_m2": -10.4, "asymmetry": 0.59}, "Se2": {"Vzz_1e21_V_per_m2": -10.9, "asymmetry": 0.58}, "Se3": {"Vzz_1e21_V_per_m2": 6.98, "asymmetry": 0.43}, "Se4": {"Vzz_1e21_V_per_m2": 7.04, "asymmetry": 0.42}}}, "ground_state": {"method": "r²SCAN+rVV10", "program": "dft", "energy_above_hull_meV_per_atom": 12, "magnetic_order": "antiferromagnetic"}, "notes_on_the_results": {"notes": ["By Löwdin's projections, Ta's d orbitals hold 3.95 electrons, and dxy + dx²−y² − (dxz + dyz)/2 − dz² is +0.01, with z along the axis of Vzz. These counts move charge from anions to cations, so they compare only between sites with like neighbours, and to about 0.03 electron. A positive imbalance makes Vzz more positive, but uneven p orbitals, which aren't counted, often outweigh it.", "The remaining notes are on the crystal's structure and ground state.", "The crystal's relaxation began in space group Amm2 with 6 atoms in the primitive cell, and didn't keep that symmetry.", "Another structure of this formula, one from our own calculations in space group Pm too but with its atoms arranged differently, lies 12 meV per atom below the crystal.", "In r²SCAN+rVV10, a gap as narrow as this crystal's is often half the real one, or less."]}, "run_times": {"this_property": ["r²SCAN+rVV10 single point with electric field gradients (12 atoms, 384 k-points, spin-polarised): 4.3 min on 16 vCPUs (AMD EPYC).", "r²SCAN+rVV10 single point (12 atoms, 384 k-points, spin-polarised): 4.8 min on 16 vCPUs (AMD EPYC).", "Together these used 2.4 vCPU-hours."]}}